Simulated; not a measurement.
{"formula": "Zn3(VO)2(PO4)4", "space_group": "Fmm2", "property": "Bader charges", "method": {"name": "r²SCAN, with Bader's analysis of the density", "program": "our DFT code", "known_error": "In our tests on over 100 crystals, our DFT code's and VASP's mean charges of an element differed by 0.01 e in the median, and by about 0.3 e at most, in perchlorates, where our DFT code's match a calculation with all the electrons."}, "notes": ["Sites are numbered by element in the order of the structure's list, and are given only where an element's atoms differ by 0.05 e or more.", "A Bader charge is not an oxidation state: in a salt it's usually smaller, and in an alloy it also counts how the atoms share the space.", "Our own script averages the atoms' charges, and gives any maximum of the density on a bond between two like atoms of a non-metal or metalloid to those atoms.", "The remaining notes are on the crystal's structure and ground state.", "The gap in r²SCAN is typically 20 to 30% too narrow, by our tests."], "structure": {"cell": {"a": 12.156, "b": 12.318, "c": 9.282}, "sites": [["Zn", "4a", 0, 0, 0], ["Zn", "8c", 0, 0.1189, 0.3936], ["V", "8b", 0.25, 0.25, 0.2121], ["P", "8c", 0, 0.1889, 0.7411], ["P", "8d", 0.1954, 0, 0.2383], ["O", "8b", 0.25, 0.25, 0.0437], ["O", "8c", 0, 0.1161, 0.8673], ["O", "8c", 0, 0.1416, 0.5935], ["O", "8d", 0.1109, 0, 0.3637], ["O", "8d", 0.1398, 0, 0.0939], ["O", "16e", 0.0985, 0.2274, 0.2623], ["O", "16e", 0.2318, 0.1027, 0.7586]], "relaxed_in": "r²SCAN", "starting_structure": "a calculated one from the Materials Project"}, "values": {"mean_charges_e": {"Zn": 1.46, "V": 2.34, "P": 3.89, "O": -1.37}, "charges_of_unlike_sites_e": {"O1": -0.68, "O2": -1.51, "O3": -1.52, "O4": -1.48, "O5": -1.51, "O6": -1.42, "O7": -1.39}, "mean_basin_volumes_Å3": {"Zn": 10.4, "V": 7.0, "P": 2.8, "O": 16.1}}, "ground_state": {"method": "r²SCAN", "program": "our DFT code", "energy_above_hull_meV_per_atom": 48, "magnetic_order": "none"}, "notes_on_the_results": {"notes": ["The remaining notes are on the crystal's structure and ground state.", "The crystal's relaxation began in space group Cm with 27 atoms in the primitive cell, and ended within 0.03 Å of the higher symmetry of space group Fmm2."]}, "run_times": {"this_property": ["Our DFT code, r²SCAN single point with Bader charges (27 atoms, 108 k-points): 47 s on 16 vCPUs (Intel Xeon)."]}}